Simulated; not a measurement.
{"formula": "MgRhIn3", "space_group": "Cmcm", "property": "orbital make-up of the electronic states", "method": {"name": "r²SCAN, with Löwdin's projections of the states", "program": "our DFT code", "known_error": "In our tests on 61 crystals, our DFT code and VASP agreed within 0.05 eV on a centre and 1 point on a share nine times in ten, but another choice of orbitals often changes a share by 10 to 60% of itself, and typically moves a centre by 0.1 eV, or by 0.3 for an early metal's d and 0.7 for a metal's p."}, "notes": ["Our DFT code projects the states on free atoms' orbitals, made orthogonal by Löwdin's method, and our own script averages over energy, so counts and shares are approximate.", "A shell's centre is the mean energy of the middle 80% of its filled states, over all its element's atoms, and its marks are the means around their 10% and 90% points. Its count includes its share of the bonds, so a formally empty shell has one too.", "Energies are from the Fermi level, and states are counted down to −12 eV, or −17 for In 5s and In 5p. A shell may have gaps between its marks, so its centre is a mean and needn't be a level. Weight in a distant band can pull a mark far out, and the centre too.", "Densities of states are of both spins, and are converged to about 5%, except beside narrow peaks and in dips. Those at the Fermi level are averaged over about 0.1 eV, so beside a steep edge they take in its tail.", "The rest of the states lies in shells that aren't named, such as most elements' outer s, or in no orbital, as between the atoms. Most metals' empty p shells aren't projected on, so their neighbours' counts and shares take in part of that weight.", "These states are calculated without spin–orbit coupling, which would split In 5p."], "values": {"filled_shells": {"Rh 4d": {"electrons_per_atom": 8.6, "centre_eV": -2.3, "lower_mark_eV": -3.9, "upper_mark_eV": -1.1}, "In 5s": {"electrons_per_atom": 1.2, "centre_eV": -5.4, "lower_mark_eV": -8.6, "upper_mark_eV": -1.2}, "In 5p": {"electrons_per_atom": 2.1, "centre_eV": -3.38, "lower_mark_eV": -7.4, "upper_mark_eV": -0.6}}, "states_at_the_fermi_level_per_eV_per_atom": 0.37, "mean_states_per_eV_per_atom_in_ranges_from_the_fermi_level": {"−1.5 to 0 eV": 0.52, "−0.3 to 0 eV": 0.35, "0 to 0.3 eV": 0.42, "0 to 1.5 eV": 0.39}, "shares_at_the_fermi_level_percent": {"In 5p": 51, "Rh 4d": 21, "In 5s": 18, "the rest": 10}, "states_at_the_fermi_level_per_eV_per_atom_of_its_element": {"Rh 4d": 0.38, "In 5s": 0.11, "In 5p": 0.31}}, "structure": {"cell": {"a": 4.228, "b": 9.067, "c": 11.01}, "sites": [["Mg", "4a", 0, 0, 0], ["Rh", "4c", 0, 0.0685, 0.25], ["In", "4c", 0, 0.3769, 0.25], ["In", "8f", 0, 0.3111, 0.609]], "relaxed_in": "r²SCAN", "starting_structure": "a calculated one from the Alexandria database"}, "ground_state": {"method": "r²SCAN", "program": "our DFT code", "energy_above_hull_meV_per_atom": 126, "magnetic_order": "none"}, "notes_on_the_results": {"notes": ["Within 1.5 eV of the Fermi level the density of states, per eV and atom and averaged over about 0.1 eV, is highest (0.75) at the lower end of that range. Within 1.5 eV of the Fermi level it is lowest (0.32) at +0.50 eV."]}, "run_times": {"this_property": ["Our DFT code, r²SCAN single point with density of states (10 atoms, 324 k-points, 1,734-point k-mesh for the density of states): 86 s on 16 vCPUs (Intel Xeon)."]}}